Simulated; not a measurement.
{"formula": "LaCuTe2", "space_group": "P2_1/c", "property": "spin–orbit splittings at the band edges", "method": {"name": "r²SCAN with spin–orbit coupling", "program": "dft", "known_error": "In our tests on 11 semiconductors with no atom heavier than tellurium, r²SCAN's split-off energies were typically 5% under the measured ones (in Carrier and Wei, arXiv:cond-mat/0403409), while its gaps are usually too narrow, and its spin splittings have had only one test against measurement (Sakano et al., arXiv:1205.3005)."}, "notes": ["The bands, and so the gap, were made self-consistent with spin–orbit coupling, with no atom moved.", "The remaining notes are on the crystal's structure and ground state.", "r²SCAN+rVV10 puts Cu's and Ag's filled d levels too high, so such a compound's gap is typically 0.6 to 1.1 eV too narrow, and can close.", "With spin–orbit coupling a gap in r²SCAN+rVV10 is usually too narrow, so it needn't be nearer the real one than the gap without."], "values": {"r²SCAN_gap_without_the_coupling_eV": 0.21, "r²SCAN_gap_with_the_coupling_eV": 0.0}, "structure": {"cell": {"a": 7.117, "b": 7.858, "c": 8.67, "beta": 108.22}, "sites": [["La", "4e", 0.2224, 0.2056, 0.0545], ["Cu", "4e", 0.2535, 0.7469, 0.3244], ["Te", "4e", 0.0089, 0.004, 0.2811], ["Te", "4e", 0.4386, 0.6911, 0.6214]], "relaxed_in": "r²SCAN+rVV10", "starting_structure": "a calculated one from the Alexandria database"}, "ground_state": {"method": "r²SCAN+rVV10", "program": "dft", "energy_above_hull_meV_per_atom": 102, "magnetic_order": "none"}, "notes_on_the_results": {"notes": ["With the coupling any gap is under 0.05 eV in this functional, so there are no band edges to tell of.", "HSE06 with the coupling keeps a gap, of 0.21 eV.", "The remaining notes are on the crystal's structure and ground state.", "Another structure of this formula, one built by analogy with a form of LaCuSe₂, in space group P2_1/c too but with its atoms arranged differently, lies 56 meV per atom below the crystal."]}, "run_times": {"this_property": ["r²SCAN single point (16 atoms, 24 k-points): 14 s on 4 vCPUs (AMD EPYC).", "r²SCAN single point (16 atoms, 90 k-points): 15 s on 16 vCPUs (AMD EPYC).", "r²SCAN single point with band energies, 3 runs (16 atoms, 48 k-points): from 13 s (bands at 20 k-points) to 41 s (bands at 114 k-points) on 16 vCPUs (AMD EPYC), summing to 68 s.", "r²SCAN+SOC single point with band energies (16 atoms, 36 k-points, with a search for the band edges over many further k-points): 42 s on 16 vCPUs (AMD EPYC).", "Together these used 34 vCPU-minutes."]}}